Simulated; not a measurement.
{"formula": "Ta5Ga", "space_group": "Cmmm", "property": "optical response and colour of a metal", "method": {"name": "r²SCAN", "program": "dft", "known_error": "In our tests on 21 metals, its reflectance near 633 nm missed the measured one by 4 percentage points in the median, but by 19 to 28 in copper, TiN and AuAl₂, and in an earlier test by 38 in VN."}, "notes": ["The spectrum is that of independent particles, without local fields or spin–orbit coupling. The free electrons' damping isn't calculated, but taken as 0.1 eV. The transitions between bands are smeared by 0.1 eV, and their lifetimes, which would smooth peaks and dips, are left out.", "A reflectance is a flat surface's at normal incidence, and the colour is that of its mirror reflection in daylight. They and ε are means over polarisations. The film is free-standing and has that mean ε, and the sunlight is AM1.5G. The sphere is far smaller than the wavelength, and a value for a range is a mean over photon energy.", "The lowest plasmon is taken as the first energy at which ε₁ rises through zero with an ε₂ under 2, or under 5 if that zero is sharp. The strongest peak of energy loss can lie far higher. Over 8 eV ε₁ often grazes zero, so the plasmon can be many eV wide, and another zero could have counted. Its energy hasn't been tested against measurement."], "values": {"unscreened_plasma_energy_of_free_electrons_eV": 4.35, "least_unscreened_plasma_energy_over_polarisations_eV": 3.66, "polarisation_of_plasmon_and_onset": "along c", "lowest_plasmon_eV": 21.16, "interband_onset_eV": null, "reflectance_percent": {"450 nm": 51, "550 nm": 56, "633 nm": 58, "650 nm": 58}, "permittivity_at_633_nm": {"ε1": -0.88, "ε2": 26}, "interband_ε2": {"0.5 eV": 92, "0.75 eV": 63, "1 eV": 43, "1.25 eV": 31, "1.5 eV": 24, "2 eV": 25, "3 eV": 16, "5 eV": 15}, "plasmonic_quality_−ε1/ε2_at_633_nm": 0.03, "colour_CIELAB": {"L*": 80, "a*": 0, "b*": 5, "C*": 5}, "sunlight_absorbed_by_an_opaque_piece_percent": 39, "daylight_through_a_10_nm_film_percent": 20, "width_of_hyperbolic_range_eV": 0.0, "absorption_of_a_small_sphere_in_water_um2_per_um3": {"400 to 700 nm": 13, "700 to 1350 nm": 4.8}, "mean_interband_ε2_from_800_to_2500_nm": 47}, "structure": {"cell": {"a": 4.498, "b": 13.545, "c": 3.444}, "sites": [["Ta", "2a", 0, 0, 0], ["Ta", "4i", 0, 0.3327, 0], ["Ta", "4j", 0, 0.162, 0.5], ["Ga", "2c", 0.5, 0, 0.5]], "relaxed_in": "r²SCAN", "starting_structure": "a calculated one from the Alexandria database"}, "ground_state": {"method": "r²SCAN", "program": "dft", "energy_above_hull_meV_per_atom": 74, "magnetic_order": "none"}, "notes_on_the_results": {"notes": ["The free electrons' plasma energy is 4.35 eV (3.7 along a, 3.9 along b and 5.3 along c). The plasmon is given for light polarised along c, where the crystal conducts best. That polarisation's ε₁ first rises through zero at 1.48 eV, but with an ε₂ of 26 that is too damped to count as a plasmon. The lowest zero that is sharp, or has little loss, is the plasmon at 21.16 eV.", "For light polarised along c, the ε₂ of the transitions between bands is already over 1 at 0.3 eV, the lowest energy that is looked at, so no onset is given. A clear window, in which it stays under 1 just above the plasmon, is looked for only where the plasmon lies under 5 eV.", "At 633 nm, by axis, ε is −0.60 + 22i along a, 2.2 + 27i along b and −4.2 + 28i along c. Depending on the polarisation, it reflects 56% along a, 57% along b and 62% along c, a contrast of 6 points.", "The absorption of a small sphere of it in water has no strong, clear peak between 0.5 and 5 eV, but rises to 34 μm² per μm³ by 5 eV. The sphere's plasmon needs ε₁ near −3.5 and a small ε₂.", "From 1.78 eV to 2.83 eV, ε₁ is negative for one polarisation and positive for another, and that is the widest of several such stretches. But to count as hyperbolic it has to be larger in size than ε₂ in both, and no such range is 0.05 eV wide. Within that stretch it comes nearest at 2.60 eV, where ε is 2.5 + 20i along a, 0.92 + 16i along b and −2.2 + 16i along c."]}, "run_times": {"this_property": ["r²SCAN single point with independent-particle optics (6 atoms, 560 k-points, 140-point k-mesh for the optics, 97 bands, k·p interpolation between the k-points): 2.2 min on 4 vCPUs (Intel Xeon)."]}}